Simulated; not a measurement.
{"material": "Pnma Co₂Si(100) on R-3c Ni₃C(11-23)", "family": "joints between two conductors", "design": {"substrate": "Ni3C", "film": "Co2Si", "fit": 1}, "method": "One abrupt interface between two stoichiometric slabs in vacuum, at 0 K, with the film strained to the substrate. Indices are on the axes of each space group's standard setting. Each crystal was relaxed beforehand in r²SCAN+rVV10 in VASP. The learned potential PET-MAD ranked its faces and endings, and with D3 chose the arrangement, and but for magnetic metals and some other magnets set the film's thinning and inner displacements and each slab's far face, which DFT holds as they are. r²SCAN+rVV10 in our DFT code (PAW, 480 eV, dipole correction) relaxed up to 6 Å on each side of the interface, and the same atoms of each slab alone, for up to three pairs of endings. The values are those of the pair with the highest work of separation less the cost of its two cuts, which is the potential's less what the bare slabs gain in DFT.", "check_against_measurements": {"summary": "The works were compared with published values for 30 pairs. The 6 pairs of solid elements, whose values rest on estimated surface energies, were 0.27 J/m² off (root mean square), but the 24 of a metal on a carbide, nitride or boride, mostly measured as liquid drops and then raised by 28% (the median by which the solid metals' calculated surface energies exceed their liquids' measured surface tensions), were 1.3 J/m² too high on average, and their differences hardly beat predicting none (1.15 against 1.26 J/m²). The work functions of 41 faces, nearly all of elements, were 0.31 eV off, and 0.11 eV too low on average. Works between other compounds, and the distance, are unchecked. About a fifth of the library was added after this comparison: most of its magnets, ordered alloys and semimetals, every crystal of over 24 atoms, and those with Pr, Nd or a noble gas.", "properties": {"work of separation": {"bar": "missed, with an error in a change of 1.18 J/m², against a bar of 0.45 and 1.44 for predicting no change", "least_change_taken_as_resolved": "1.45 J/m²"}, "contact potential": {"bar": "missed, with an error in a change of 0.41 eV, against a bar of 0.30 and 0.82 for predicting no change", "least_change_taken_as_resolved": "0.45 eV"}}}, "warnings": ["Co₂Si is taken to have no magnetic order, and so has no spin here, whether or not r²SCAN would give it a moment.", "Nothing tests how far the two crystals would react in time, or whether this interface could be grown. Other faces, endings or oxygen contents can give very different values."], "substrate": {"formula": "Ni3C", "space_group": "R-3c", "lattice_lengths_A": [4.548, 4.548, 12.779], "face": "(11-23)", "cells_in_the_ending": 1, "outer_planes_before_relaxing": "C, Ni₃C at 0.9 Å, Ni₃ at 1.2 Å, C at 2.0 Å", "on_the_relaxed_bare_face": "each element's outermost atom lies at a depth of 0.0 Å for C and 0.7 Å for Ni", "bare_work_function_eV": 5.37}, "film": {"formula": "Co2Si", "space_group": "Pnma", "lattice_lengths_A": [4.798, 3.659, 6.982], "face": "(100)", "cells_in_the_ending": 1, "outer_planes_before_relaxing": "Co, Co at 0.4 Å, CoSi at 1.1 Å, CoSi at 1.7 Å", "on_the_relaxed_bare_face": "each element's outermost atom lies at a depth of 0.0 Å for Co and 0.8 Å for Si", "note": "The lattice lengths are the unstrained crystal's, and the bare levels the strained film's.", "bare_work_function_eV": 4.06}, "fit": "3 cells of Co₂Si(100) on 2 of Ni₃C(11-23), with [011] along [1-100], in 76.1 Å² and 186 atoms; the film is strained by +0.5% and −1.2% in the plane and +0.4% along its normal", "values": {"work_of_separation_J_per_m2": 4.35, "shortest_distance_across_A": 1.84, "contact_potential_eV": -1.31}, "standard_errors": {}, "definitions": {"work_of_separation_J_per_m2": "The energy to part the interface into two relaxed slabs, with the film still strained.", "shortest_distance_across_A": "The shortest distance between an atom of the substrate and one of the film.", "contact_potential_eV": "The film's work function less the substrate's, on the bare faces that join."}, "search": ["the learned potential PET-MAD, with D3's dispersion, relaxed 96 placings of 6 pairs of endings, and has a work of separation of 4.61 J/m² for this one", "Ni₃C ends, before relaxing and in one cell of its face, in C, Ni₃C at 0.9 Å, Ni₃ at 1.2 Å, C at 2.0 Å", "Co₂Si ends, before relaxing and in one cell of its face, in Co, Co at 0.4 Å, CoSi at 1.1 Å, CoSi at 1.7 Å"], "other_endings": ["in the same DFT with Ni₃C ending in Ni₃C, Ni₃ at 0.4 Å, C at 1.2 Å, Ni₃C at 2.1 Å and Co₂Si ending in Co, CoSi at 0.7 Å, CoSi at 1.3 Å, Co at 2.0 Å, which ranks 0.28 J/m² behind: contact potential −0.72 eV and work of separation 3.95 J/m², with a bare work function of 5.13 eV for Ni₃C, a bare work function of 4.41 eV for Co₂Si and Co–C nearest across (its joined cell's furthest atom, of Ni, moved 0.91 Å)", "in the same DFT with Co₂Si ending in Co, CoSi at 0.7 Å, CoSi at 1.3 Å, Co at 2.0 Å, which ranks 0.30 J/m² behind: contact potential −0.96 eV and work of separation 3.94 J/m², with a bare work function of 4.41 eV for Co₂Si and Co–C nearest across (its joined cell's furthest atom, of C, moved 0.66 Å)"], "bonding": "shortest distance across 1.84 Å (Co–C, the film's atom first); contacts within 1.17 times their covalent radii and 0.7 Å of both atoms' shortest: Co–C 9.2 per nm² at 1.84–1.93 Å, Co–Ni 28.9 per nm² at 2.24–2.88 Å, Si–Ni 3.9 per nm² at 2.43–2.64 Å", "structure": {"cell_A": [[2.067, 7.601, 0.0], [-10.008, 0.0, 0.0], [0.0, 0.0, 35.84]], "symbols": "Ni Ni Ni C Ni Ni Ni C Ni Ni Ni C Ni Ni Ni C Ni Ni Ni C Ni Ni Ni C Ni Ni Ni C Ni Ni Ni C Ni Ni Ni C Ni Ni Ni C Ni Ni Ni C Ni Ni Ni C Ni Ni Ni C Ni Ni Ni C Ni Ni Ni C Ni Ni Ni C Ni Ni Ni C Ni Ni Ni C Ni Ni Ni C Ni Ni Ni C Ni Ni Ni C Ni Ni Ni C Ni Ni Ni C Ni Ni Ni C Co Si Si Co Co Co Co Si Si Co Co Co Co Si Si Co Co Co Co Si Si Co Co Co Co Si Si Co Co Co Co Si Si Co Co Co Co Si Si Co Co Co Co Si Si Co Co Co Co Si Si Co Co Co Co Si Si Co Co Co Co Si Si Co Co Co Co Si Si Co Co Co Co Si Si Co Co Co Co Si Si Co Co Co Co Si Si Co Co Co", "substrate_atoms": 96, "positions_from_the_learned_potential_A": [[0.27, 1.14, 6.55], [0.94, 3.97, 6.59], [1.67, 6.34, 6.62], [-1.38, 0.27, 6.56], [-1.58, 4.56, 6.81], [-2.18, 1.94, 6.82], [-0.88, 7.01, 6.84], [-3.82, 2.44, 7.51], [0.27, 5.37, 8.44], [-1.13, 0.33, 8.48], [-0.43, 2.8, 8.44], [-1.34, 4.42, 8.57], [-3.62, 0.97, 8.77], [-2.2, 6.08, 8.8], [-2.93, 3.49, 8.82], [1.18, 6.49, 9.62], [-1.77, 1.84, 10.41], [-1.1, 4.4, 10.44], [-0.43, 6.89, 10.47], [-3.38, 0.92, 10.6], [-3.6, 5.03, 10.76], [-4.27, 2.55, 10.76], [-4.99, 0.0, 10.82], [-0.87, 2.96, 11.6], [-1.78, 5.92, 12.39], [-3.19, 0.91, 12.44], [-2.49, 3.36, 12.45], [-3.38, 4.98, 12.61], [-0.65, 1.52, 12.73], [0.74, 6.63, 12.77], [0.04, 4.07, 12.77], [-0.89, 7.06, 13.58], [-3.86, 2.42, 14.46], [-3.21, 4.95, 14.47], [-2.51, 7.45, 14.44], [-0.43, 1.49, 14.59], [-0.65, 5.56, 14.64], [-1.33, 3.1, 14.69], [-2.13, 0.7, 14.71], [-2.92, 3.48, 15.63], [1.2, 6.68, 15.9], [-0.26, 1.43, 16.45], [0.47, 3.89, 16.39], [-0.22, 5.6, 16.48], [-2.44, 2.35, 17.01], [-1.34, 7.06, 16.58], [-1.85, 4.64, 16.58], [-2.9, 7.36, 17.73], [-4.73, 1.14, 6.55], [-4.06, 3.97, 6.59], [-3.34, 6.34, 6.62], [-6.38, 0.27, 6.56], [-6.59, 4.56, 6.81], [-7.18, 1.94, 6.82], [-5.89, 7.01, 6.84], [-8.83, 2.44, 7.51], [-4.74, 5.37, 8.44], [-6.14, 0.33, 8.48], [-5.43, 2.8, 8.44], [-6.34, 4.42, 8.57], [-8.62, 0.97, 8.77], [-7.21, 6.08, 8.8], [-7.93, 3.49, 8.82], [-3.82, 6.49, 9.62], [-6.78, 1.84, 10.41], [-6.1, 4.4, 10.44], [-5.43, 6.89, 10.47], [-8.39, 0.92, 10.6], [-8.61, 5.03, 10.76], [-9.27, 2.55, 10.76], [-10.0, 0.0, 10.82], [-5.87, 2.96, 11.6], [-6.74, 5.91, 12.41], [-8.1, 0.87, 12.44], [-7.48, 3.35, 12.44], [-8.36, 5.0, 12.58], [-5.66, 1.54, 12.81], [-4.23, 6.62, 12.76], [-5.0, 4.08, 12.82], [-5.8, 7.0, 13.62], [-8.8, 2.38, 14.4], [-8.1, 4.88, 14.39], [-7.44, 7.51, 14.28], [-5.44, 1.47, 14.7], [-5.66, 5.64, 14.87], [-6.27, 3.13, 14.88], [-7.05, 0.56, 14.85], [-7.91, 3.44, 15.64], [-3.92, 6.43, 16.46], [-5.34, 1.4, 16.57], [-4.46, 4.03, 16.57], [-5.54, 5.59, 17.01], [-7.8, 2.09, 16.91], [-6.46, 7.28, 16.78], [-7.26, 4.88, 16.67], [1.82, 7.46, 17.51], [-0.24, 4.66, 29.29], [-1.76, 3.03, 29.15], [-0.77, 6.78, 28.69], [-1.26, 0.89, 28.53], [0.32, 2.58, 28.03], [-3.56, 1.09, 27.69], [-1.96, 2.81, 26.92], [-0.39, 4.51, 26.93], [-1.45, 0.68, 26.32], [-0.94, 6.6, 26.29], [0.1, 2.33, 25.6], [-3.32, 1.36, 25.25], [-0.22, 4.69, 24.63], [-1.78, 3.0, 24.47], [-0.74, 6.81, 24.0], [-1.26, 0.88, 23.87], [0.38, 2.63, 23.2], [-3.57, 1.07, 22.9], [-1.95, 2.8, 22.22], [-0.39, 4.47, 22.11], [-1.41, 0.65, 21.59], [-0.93, 6.6, 21.58], [0.04, 2.24, 20.75], [-3.21, 1.43, 20.52], [-0.27, 4.64, 19.86], [-1.73, 3.0, 19.26], [-0.72, 6.83, 19.42], [-1.19, 0.76, 18.83], [0.39, 2.72, 18.43], [-3.71, 0.98, 18.31], [-7.6, 2.13, 29.29], [-9.12, 0.49, 29.15], [-8.13, 4.24, 28.69], [-6.55, 5.95, 28.53], [-7.04, 0.05, 28.03], [1.15, 6.16, 27.69], [-9.32, 0.27, 26.92], [-7.75, 1.97, 26.93], [-6.74, 5.75, 26.32], [-8.3, 4.06, 26.29], [-5.19, 7.39, 25.6], [1.39, 6.43, 25.25], [-7.58, 2.15, 24.63], [-9.14, 0.47, 24.47], [-8.11, 4.27, 24.0], [-6.55, 5.95, 23.87], [-7.02, 0.12, 23.22], [1.14, 6.1, 22.86], [-9.33, 0.26, 22.21], [-7.8, 1.95, 22.04], [-6.74, 5.74, 21.6], [-8.31, 4.06, 21.4], [-5.27, 7.4, 20.76], [1.48, 6.43, 20.4], [-7.62, 2.14, 19.77], [-9.03, 0.46, 19.33], [-8.04, 4.3, 19.11], [-6.36, 5.88, 18.77], [-6.69, 0.16, 18.38], [0.8, 5.94, 18.02], [-2.89, 7.2, 29.29], [-4.41, 5.56, 29.15], [-5.49, 1.71, 28.69], [-3.9, 3.42, 28.53], [-2.33, 5.11, 28.03], [-6.21, 3.62, 27.69], [-4.61, 5.34, 26.92], [-3.03, 7.04, 26.93], [-4.09, 3.22, 26.32], [-5.65, 1.53, 26.29], [-2.55, 4.86, 25.6], [-5.97, 3.9, 25.25], [-2.87, 7.22, 24.63], [-4.42, 5.54, 24.47], [-5.46, 1.74, 24.0], [-3.9, 3.41, 23.87], [-2.27, 5.15, 23.23], [-6.26, 3.61, 22.86], [-4.61, 5.35, 22.19], [-3.05, 7.03, 22.24], [-4.07, 3.25, 21.58], [-5.66, 1.56, 21.59], [-2.52, 4.81, 20.79], [-5.94, 3.93, 20.44], [-2.88, 7.3, 20.06], [-4.41, 5.54, 19.76], [-5.43, 1.82, 19.42], [-3.85, 3.44, 19.03], [-2.49, 5.62, 18.46], [-6.13, 3.4, 18.09]], "relaxed_positions_A": [[0.27, 1.14, 6.55], [0.94, 3.97, 6.59], [1.67, 6.34, 6.62], [-1.38, 0.27, 6.56], [-1.58, 4.56, 6.81], [-2.18, 1.94, 6.82], [-0.88, 7.01, 6.84], [-3.82, 2.44, 7.51], [0.27, 5.37, 8.44], [-1.13, 0.33, 8.48], [-0.43, 2.8, 8.44], [-1.34, 4.42, 8.57], [-3.62, 0.97, 8.77], [-2.2, 6.08, 8.8], [-2.93, 3.49, 8.82], [1.18, 6.49, 9.62], [-1.77, 1.84, 10.41], [-1.1, 4.4, 10.44], [-0.43, 6.89, 10.47], [-3.38, 0.92, 10.6], [-3.6, 5.03, 10.76], [-4.27, 2.55, 10.76], [-4.99, 0.0, 10.82], [-0.87, 2.96, 11.6], [-1.78, 5.91, 12.39], [-3.19, 0.9, 12.44], [-2.49, 3.36, 12.46], [-3.38, 4.98, 12.62], [-0.65, 1.51, 12.74], [0.74, 6.63, 12.78], [0.03, 4.07, 12.79], [-0.9, 7.06, 13.58], [-3.88, 2.41, 14.46], [-3.21, 4.94, 14.48], [-2.53, 7.44, 14.42], [-0.44, 1.48, 14.6], [-0.67, 5.56, 14.65], [-1.36, 3.09, 14.7], [-2.14, 0.69, 14.71], [-2.94, 3.45, 15.65], [1.18, 6.67, 15.93], [-0.28, 1.44, 16.44], [0.45, 3.88, 16.38], [-0.24, 5.59, 16.52], [-2.44, 2.37, 17.08], [-1.36, 7.06, 16.54], [-1.88, 4.63, 16.61], [-2.91, 7.39, 17.63], [-4.73, 1.14, 6.55], [-4.06, 3.97, 6.59], [-3.34, 6.34, 6.62], [-6.38, 0.27, 6.56], [-6.59, 4.56, 6.81], [-7.18, 1.94, 6.82], [-5.89, 7.01, 6.84], [-8.83, 2.44, 7.51], [-4.74, 5.37, 8.44], [-6.14, 0.33, 8.48], [-5.43, 2.8, 8.44], [-6.34, 4.42, 8.57], [-8.62, 0.97, 8.77], [-7.21, 6.08, 8.8], [-7.93, 3.49, 8.82], [-3.82, 6.49, 9.62], [-6.78, 1.84, 10.41], [-6.1, 4.4, 10.44], [-5.43, 6.89, 10.47], [-8.39, 0.92, 10.6], [-8.61, 5.03, 10.76], [-9.27, 2.55, 10.76], [-10.0, 0.0, 10.82], [-5.87, 2.96, 11.6], [-6.76, 5.91, 12.41], [-8.12, 0.86, 12.44], [-7.48, 3.35, 12.44], [-8.37, 4.99, 12.59], [-5.68, 1.52, 12.8], [-4.25, 6.62, 12.75], [-5.0, 4.08, 12.82], [-5.81, 6.99, 13.63], [-8.81, 2.38, 14.4], [-8.13, 4.88, 14.4], [-7.44, 7.5, 14.31], [-5.46, 1.47, 14.68], [-5.68, 5.62, 14.88], [-6.29, 3.13, 14.85], [-7.07, 0.56, 14.85], [-7.92, 3.42, 15.66], [-3.96, 6.4, 16.45], [-5.35, 1.41, 16.55], [-4.48, 4.0, 16.56], [-5.56, 5.56, 17.04], [-7.79, 2.09, 16.95], [-6.48, 7.28, 16.78], [-7.29, 4.86, 16.68], [1.79, 7.48, 17.52], [-0.25, 4.68, 29.35], [-1.76, 3.04, 29.2], [-0.78, 6.79, 28.75], [-1.26, 0.9, 28.59], [0.32, 2.59, 28.09], [-3.57, 1.1, 27.75], [-1.97, 2.82, 26.98], [-0.39, 4.52, 26.99], [-1.45, 0.69, 26.38], [-0.94, 6.61, 26.34], [0.1, 2.34, 25.66], [-3.32, 1.37, 25.31], [-0.23, 4.7, 24.69], [-1.78, 3.01, 24.53], [-0.75, 6.82, 24.06], [-1.26, 0.89, 23.93], [0.38, 2.65, 23.26], [-3.57, 1.09, 22.92], [-1.94, 2.81, 22.28], [-0.4, 4.47, 22.14], [-1.41, 0.66, 21.63], [-0.93, 6.61, 21.63], [0.04, 2.25, 20.79], [-3.19, 1.45, 20.53], [-0.25, 4.67, 19.91], [-1.71, 3.04, 19.3], [-0.71, 6.86, 19.47], [-1.21, 0.8, 18.85], [0.4, 2.75, 18.45], [-3.74, 0.97, 18.32], [-7.61, 2.14, 29.35], [-9.12, 0.5, 29.2], [-8.14, 4.25, 28.75], [-6.56, 5.96, 28.59], [-7.05, 0.06, 28.09], [1.15, 6.17, 27.75], [-9.33, 0.28, 26.98], [-7.75, 1.98, 26.99], [-6.74, 5.76, 26.38], [-8.3, 4.07, 26.34], [-5.2, 7.4, 25.66], [1.39, 6.44, 25.31], [-7.59, 2.16, 24.69], [-9.14, 0.48, 24.53], [-8.11, 4.28, 24.06], [-6.56, 5.96, 23.93], [-7.02, 0.13, 23.27], [1.14, 6.11, 22.89], [-9.33, 0.28, 22.3], [-7.81, 1.96, 22.07], [-6.74, 5.76, 21.66], [-8.29, 4.08, 21.45], [-5.32, 7.41, 20.79], [1.53, 6.47, 20.42], [-7.61, 2.15, 19.81], [-9.0, 0.51, 19.2], [-8.04, 4.3, 19.15], [-6.37, 5.89, 18.76], [-6.66, 0.17, 18.4], [0.8, 5.95, 18.06], [-2.9, 7.21, 29.35], [-4.41, 5.57, 29.2], [-5.49, 1.72, 28.75], [-3.91, 3.43, 28.59], [-2.33, 5.12, 28.09], [-6.21, 3.63, 27.75], [-4.62, 5.35, 26.98], [-3.04, 7.05, 26.99], [-4.1, 3.23, 26.38], [-5.66, 1.54, 26.34], [-2.55, 4.87, 25.66], [-5.97, 3.91, 25.31], [-2.87, 7.23, 24.69], [-4.43, 5.55, 24.53], [-5.46, 1.75, 24.06], [-3.91, 3.42, 23.93], [-2.27, 5.16, 23.28], [-6.26, 3.62, 22.89], [-4.61, 5.36, 22.23], [-3.05, 7.05, 22.29], [-4.07, 3.25, 21.62], [-5.67, 1.58, 21.64], [-2.51, 4.81, 20.82], [-5.94, 3.96, 20.45], [-2.89, 7.32, 20.14], [-4.4, 5.57, 19.76], [-5.41, 1.84, 19.47], [-3.84, 3.46, 19.06], [-2.48, 5.73, 18.47], [-6.13, 3.4, 18.11]], "largest_force_eV_per_A": 0.05}, "notes_on_the_results": {"warnings": ["Co₂Si relaxed to a volume 6% under that of the measured structure from which it started."]}, "run_times": ["structure search with the learned potential PET-MAD and D3 (186 atoms): 915 s on 16 vCPUs (AMD EPYC).", "r²SCAN+rVV10 relaxation of a slab in our DFT code, 7 runs (90 to 186 atoms): 70 to 572 s each on 16 vCPUs (AMD EPYC, Intel Xeon).", "r²SCAN+rVV10 single point of a slab in our DFT code, 7 runs (90 to 186 atoms): 108 to 805 s each on 16 vCPUs (AMD EPYC, Intel Xeon)."]}